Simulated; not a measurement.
{"formula": "Mn2AsTe2", "space_group": "R-3m", "property": "optical response and colour of a metal", "method": {"name": "r²SCAN+rVV10", "program": "dft", "known_error": "In our tests on 21 metals, its reflectance near 633 nm missed the measured one by 4 percentage points in the median, but by 19 to 28 in copper, TiN and AuAl₂, and in an earlier test by 38 in VN."}, "notes": ["The spectrum is that of independent particles, without local fields or spin–orbit coupling. The free electrons' damping isn't calculated, but taken as 0.1 eV. The transitions between bands are smeared by 0.1 eV, and their lifetimes, which would smooth peaks and dips, are left out.", "A reflectance is a flat surface's at normal incidence, and the colour is that of its mirror reflection in daylight. They and ε are means over polarisations. The film is free-standing and has that mean ε, and the sunlight is AM1.5G. The sphere is far smaller than the wavelength, and a value for a range is a mean over photon energy.", "These are the figures of the magnetic order that is given, and can change much with that order. The plasma energy and colour can be far off if the moments are false. Local fields would change ε most for light polarised perpendicular to its layers.", "The lowest plasmon is taken as the first energy at which ε₁ rises through zero with an ε₂ under 2, or under 5 if that zero is sharp. The strongest peak of energy loss can lie far higher.", "The remaining notes are on the crystal's structure and ground state.", "r²SCAN+rVV10 can give a metal moments that are too large, or that the real one lacks, and can choose the wrong order.", "r²SCAN's large moments on Mn made several metals' volumes over 5% too large in our tests."], "structure": {"cell": {"a": 3.801, "c": 27.44}, "sites": [["Mn", "6c", 0, 0, 0.3863], ["As", "3a", 0, 0, 0], ["Te", "6c", 0, 0, 0.2228]], "relaxed_in": "r²SCAN+rVV10", "starting_structure": "a calculated one from the Alexandria database"}, "values": {"unscreened_plasma_energy_of_free_electrons_eV": 4.16, "least_unscreened_plasma_energy_over_polarisations_eV": 3.33, "polarisation_of_plasmon_and_onset": "across c", "lowest_plasmon_eV": 6.34, "interband_onset_eV": null, "reflectance_percent": {"450 nm": 42, "550 nm": 50, "633 nm": 57, "650 nm": 57}, "permittivity_at_633_nm": {"ε1": -5.4, "ε2": 14}, "interband_ε2": {"0.5 eV": 67, "0.75 eV": 37, "1 eV": 29, "1.25 eV": 22, "1.5 eV": 19, "2 eV": 13, "3 eV": 8.3, "5 eV": 7.1}, "plasmonic_quality_−ε1/ε2_at_633_nm": 0.39, "colour_CIELAB": {"L*": 77, "a*": 1, "b*": 10, "C*": 10}, "sunlight_absorbed_by_an_opaque_piece_percent": 42, "daylight_through_a_10_nm_film_percent": 36, "width_of_hyperbolic_range_eV": 0.0, "absorption_of_a_small_sphere_in_water_um2_per_um3": {"400 to 700 nm": 24, "700 to 1350 nm": 6.6}, "mean_interband_ε2_from_800_to_2500_nm": 31}, "ground_state": {"method": "r²SCAN+rVV10", "program": "dft", "energy_above_hull_meV_per_atom": 68, "magnetic_order": "ferromagnetic"}, "notes_on_the_results": {"notes": ["The free electrons' plasma energy is 4.16 eV (4.5 across c and 3.3 along c). The plasmon is given for light polarised across c, where the crystal conducts best. That polarisation's ε₁ first rises through zero at 2.71 eV, but with an ε₂ of 9.5 that is too damped to count as a plasmon. The lowest zero that is sharp, or has little loss, is the plasmon at 6.34 eV. By axis, the lowest plasmons are: 6.34 eV (a zero at 2.71 eV is too damped) across c and none under 8 eV (a zero at 2.92 eV is too damped) along c.", "For light polarised across c, the ε₂ of the transitions between bands is already over 1 at 0.3 eV, the lowest energy that is looked at, so no onset is given. A clear window, in which it stays under 1 just above the plasmon, is looked for only where the plasmon lies under 5 eV.", "At 633 nm, depending on the polarisation, it reflects 54% across c and 62% along c, a contrast of 8 points.", "The absorption of a small sphere of it in water has no strong, clear peak between 0.5 and 5 eV, but rises to 66 μm² per μm³ by 5 eV. The sphere's plasmon needs ε₁ near −3.5 and a small ε₂.", "From 3.99 eV to 4.74 eV, ε₁ is negative for one polarisation and positive for another, and that is the widest of several such stretches. But to count as hyperbolic it has to be larger in size than ε₂ in both, and no such range is 0.05 eV wide. Within that stretch it comes nearest at 4.28 eV, where ε is 1.1 + 7.8i across c and −1.2 + 8.2i along c."]}, "run_times": {"this_property": ["r²SCAN+rVV10 single point with independent-particle optics (5 atoms, 784 k-points, 87 bands, k·p interpolation between the k-points, spin-polarised): 2.4 min on 4 vCPUs (Intel Xeon)."]}}